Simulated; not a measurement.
{"formula": "NaMnF3", "space_group": "Pnma", "property": "Bader charges", "method": {"name": "r²SCAN+U (U = 1.7 eV on Mn), with Bader's analysis of the density", "program": "our DFT code", "known_error": "In our tests on over 100 crystals, our DFT code's and VASP's mean charges of an element differed by 0.01 e in the median, and by about 0.3 e at most, in perchlorates, where our DFT code's match a calculation with all the electrons."}, "notes": ["A Bader charge is not an oxidation state: in a salt it's usually smaller, and in an alloy it also counts how the atoms share the space.", "Our own script averages the atoms' charges, and gives any maximum of the density on a bond between two like atoms of a non-metal or metalloid to those atoms.", "The remaining notes are on the crystal's structure and ground state.", "In our tests on five chlorides and bromides, the gap in r²SCAN with a U was up to 1.5 eV too narrow. We have tested no fluoride, whose gap may be several eV too narrow.", "r²SCAN+U can choose the wrong magnetic order, or give one to a crystal that really has none."], "values": {"mean_charges_e": {"Na": 0.91, "Mn": 1.64, "F": -0.85}, "mean_basin_volumes_Å3": {"Na": 8.3, "Mn": 9.9, "F": 15.0}}, "structure": {"cell": {"a": 5.756, "b": 7.968, "c": 5.506}, "sites": [["Na", "4c", 0.0616, 0.25, 0.5182], ["Mn", "4a", 0, 0, 0], ["F", "4c", 0.4428, 0.25, 0.3757], ["F", "8d", 0.1951, 0.5656, 0.3098]], "relaxed_in": "r²SCAN+U (U = 1.7 eV on Mn)", "starting_structure": "a measured one from the Crystallography Open Database"}, "ground_state": {"method": "r²SCAN+U", "program": "our DFT code", "energy_above_hull_meV_per_atom": 0, "magnetic_order": "antiferromagnetic"}, "run_times": {"this_property": ["Our DFT code, r²SCAN+U single point with Bader charges (20 atoms, 150 k-points, spin-polarised): 29 s on 16 vCPUs (AMD EPYC)."]}}